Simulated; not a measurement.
{"formula": "La4GaSbN", "space_group": "Cmcm", "property": "orbital make-up of the electronic states", "method": {"name": "r²SCAN+rVV10, with Löwdin's projections of the states", "program": "our DFT code", "known_error": "In our tests on 61 crystals, our DFT code and VASP agreed within 0.05 eV on a centre and 1 point on a share nine times in ten, but another choice of orbitals often changes a share by 10 to 60% of itself, and typically moves a centre by 0.1 eV, or by 0.3 for an early metal's d and 0.7 for a metal's p."}, "notes": ["Our DFT code projects the states on free atoms' orbitals, made orthogonal by Löwdin's method, and our own script averages over energy, so counts and shares are approximate.", "A shell's centre is the mean energy of the middle 80% of its filled states, over all its element's atoms, and its marks are the means around their 10% and 90% points. Its count includes its share of the bonds, so a formally empty shell has one too.", "What a shell has below the lowest energy that is counted, as in the 2s bands of N, O and F, is left out, so its count can be short.", "Energies are from the Fermi level, and states are counted down to −12 eV, or −17 for Ga 4s and Sb 5s. A shell may have gaps between its marks, so its centre is a mean and needn't be a level. Weight in a distant band can pull a mark far out, and the centre too.", "Densities of states are of both spins, and are converged to about 5%, except beside narrow peaks and in dips. Those at the Fermi level are averaged over about 0.1 eV, so beside a steep edge they take in its tail.", "The rest of the states lies in shells that aren't named, such as most elements' outer s, or in no orbital, as between the atoms. Most metals' empty p shells aren't projected on, so their neighbours' counts and shares take in part of that weight.", "The d shell of La is wide enough to take in part of the neighbours' states, so its weight in the filled states and at the Fermi level can be too high.", "The f shell of La is empty in the free atom, so its count is mixed in from other states, and its weight in the filled states and at the Fermi level depends much on the projection.", "These states are calculated without spin–orbit coupling, which would split Sb 5p."], "caution": "The crystal's structure or ground state is in some doubt; see the notes after the results.", "structure": {"cell": {"a": 6.962, "b": 16.434, "c": 6.996}, "sites": [["La", "4c", 0, 0.0778, 0.25], ["La", "4c", 0, 0.4132, 0.25], ["La", "8d", 0.25, 0.25, 0], ["Ga", "4c", 0, 0.8837, 0.25], ["Sb", "4c", 0, 0.6081, 0.25], ["N", "4c", 0, 0.2365, 0.25]], "relaxed_in": "r²SCAN+rVV10", "starting_structure": "a calculated one from the Alexandria database"}, "values": {"filled_shells": {"La 5d": {"electrons_per_atom": 1.9, "centre_eV": -2.06, "lower_mark_eV": -5.1, "upper_mark_eV": -0.3}, "La 4f": {"electrons_per_atom": 0.2, "centre_eV": -1.88, "lower_mark_eV": -3.9, "upper_mark_eV": -0.2}, "Ga 4s": {"electrons_per_atom": 1.3, "centre_eV": -5.72, "lower_mark_eV": -6.1, "upper_mark_eV": -4.9}, "Ga 4p": {"electrons_per_atom": 2.3, "centre_eV": -1.09, "lower_mark_eV": -2.0, "upper_mark_eV": -0.4}, "Sb 5s": {"electrons_per_atom": 1.5, "centre_eV": -9.36, "lower_mark_eV": -9.6, "upper_mark_eV": -9.2}, "Sb 5p": {"electrons_per_atom": 3.7, "centre_eV": -2.63, "lower_mark_eV": -3.4, "upper_mark_eV": -1.8}, "N 2p": {"electrons_per_atom": 3.9, "centre_eV": -3.18, "lower_mark_eV": -4.1, "upper_mark_eV": -1.9}}, "states_at_the_fermi_level_per_eV_per_atom": 0.71, "mean_states_per_eV_per_atom_in_ranges_from_the_fermi_level": {"−1.5 to 0 eV": 0.58, "−0.3 to 0 eV": 0.6, "0 to 0.3 eV": 0.78, "0 to 1.5 eV": 1.18}, "shares_at_the_fermi_level_percent": {"La 5d": 69, "Ga 4p": 13, "La 4f": 10, "Sb 5p": 2, "N 2p": 1, "the rest": 5}, "states_at_the_fermi_level_per_eV_per_atom_of_its_element": {"La 5d": 0.86, "La 4f": 0.12, "Ga 4s": 0.022, "Ga 4p": 0.63, "Sb 5s": 0.008, "Sb 5p": 0.1, "N 2p": 0.063}}, "ground_state": {"method": "r²SCAN+rVV10", "program": "our DFT code", "energy_above_hull_meV_per_atom": 70, "magnetic_order": "none"}, "notes_on_the_results": {"notes": ["Within 1.5 eV of the Fermi level the density of states, per eV and atom and averaged over about 0.1 eV, is highest (3.23) at the upper end of that range. Within 1.5 eV of the Fermi level it is lowest (0.30) at −0.40 eV.", "The remaining notes are on the crystal's structure and ground state.", "Started from a learned potential's guess instead, DFT relaxes the crystal into another form, with space group Cmcm and 28.89 Å³ per atom, which is 7 meV per atom lower, and which the energy above the hull doesn't count."]}, "run_times": {"this_property": ["Our DFT code, r²SCAN+rVV10 single point with density of states (14 atoms, 180 k-points, 10×10×10 k-mesh for the density of states): 71 s on 16 vCPUs (AMD EPYC)."]}}